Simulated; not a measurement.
{"formula": "BaNd2Mn2O7", "space_group": "I4/mmm", "property": "vacancy", "of": {"defect": "Mn vacancy", "charge": 0}, "method": {"name": "r²SCAN+U (U = 1.7 eV on Mn) supercell, relaxed in a fixed cell", "program": "our DFT code", "known_error": ""}, "notes": ["It is in a ferromagnetic supercell of 108 atoms that repeats every 11.7 Å.", "No start put an electron or a hole on a chosen atom, so a lower state in which one is trapped may have been missed.", "The 4f electrons of Nd are held in the core, so their moments are left out, and their number can't change beside a vacancy.", "With a U, the energy of elemental Mn has a shift that is fitted to measured formation enthalpies.", "In the compound the chemical potential of Mn is at most its element's, and wherever it is lower, the vacancy costs less by as much.", "The remaining notes are on the crystal's structure and ground state.", "Nd is calculated as trivalent, with its 4f electrons held in the core, so their moment and levels are left out. Its PAW file is pslibrary's, regenerated with an added f projector that was set by agreement with VASP.", "r²SCAN+U can choose the wrong magnetic order, or give one to a crystal that really has none."], "caution": "Some of these results are doubtful; see the notes after them.", "structure": {"cell": {"a": 3.91, "c": 20.527}, "sites": [["Ba", "2a", 0, 0, 0], ["Nd", "4e", 0, 0, 0.1819], ["Mn", "4e", 0, 0, 0.4005], ["O", "2b", 0, 0, 0.5], ["O", "4e", 0, 0, 0.2942], ["O", "8g", 0, 0.5, 0.1077]], "relaxed_in": "r²SCAN+U (U = 1.7 eV on Mn)", "starting_structure": "a calculated one from the Materials Project"}, "values": {"formation_energy_with_its_atom_put_in_its_element_eV": 2.91, "the_same_with_no_atom_moved_eV": 5.9, "element_as": "Mn's fitted energy", "change_of_net_moment_without_4f_moments_muB": -7.0}, "ground_state": {"method": "r²SCAN+U", "program": "our DFT code", "energy_above_hull_meV_per_atom": 6, "magnetic_order_without_4f_moments": "ferromagnetic", "kind_of_order_is_decided_in_this_method": false}, "notes_on_the_results": {"notes": ["Relaxing moves the nearest atoms: 6 O by 0.12 to 0.41 Å outwards.", "A learned potential (PET-OMat) finds the crystal itself ready to distort, which may be its own error, so DFT started from the undistorted crystal. Other minima weren't looked for, and one may be lower.", "The remaining notes are on the crystal's structure and ground state.", "The magnetic order is undecided, since the lowest states are too close to rank with confidence.", "The Mn ions lie on a symmetry axis and, by a rough count from the net moment, may have their d level partly filled, and no run started from a Jahn–Teller distortion that alternates from ion to ion. So r²SCAN+U could have missed a gap that needs such a distortion, or an order of the orbitals or charges.", "The crystal comes out as a metal with its U, which suits insulators: a U favours moments, and an order of charges or orbitals that would open a gap can be missed."]}, "run_times": {"this_property": ["The learned potential PET-OMat, relaxations of a supercell with a vacancy (107 atoms, 1 defect position): 61 s on 16 vCPUs (Intel Xeon).", "Our DFT code, r²SCAN+U relaxation in a fixed cell, 2 runs (16 k-points, spin-polarised): 3.0 min (108 atoms, 7 steps) and 4.1 min (107 atoms, 13 steps) on 16 vCPUs (AMD EPYC).", "Our DFT code, r²SCAN+U single point, 3 runs (spin-polarised): from 17 s (12 atoms, 1,125 k-points) to 7.0 min (107 atoms, 5×5×5 k-mesh) on 16 vCPUs, summing to 12 min.", "Our DFT code, r²SCAN+U single point (12 atoms, 144 k-points, spin-polarised): 16 s on 4 vCPUs (AMD EPYC).", "Together these used 5.3 vCPU-hours.", "Its runs, timed or not, include those on the perfect crystal, but not any shared ones behind its element's energy."]}}